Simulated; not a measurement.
{"material": "amorphous Zr₅₄W₂₈Al₁₈", "nominal_atomic_percent": {"Al": 18.0, "W": 28.0, "Zr": 54.0}, "how_its_cells_were_made": "The learned potential PET-MAD-S 1.6 cooled 6 melts of about 100 atoms (starting temperature 2700 to 3000 K) at 30 to 33 K/ps, with its pressure corrected to DFT's, to 45% of their starting temperature, and then to 300 K in a few ps. VASP, in r²SCAN at one k-point, without spin, then relaxed each glass's atoms and volume at 0 K. So fast a quench leaves more disorder than a real glass has, and the composition may really crystallise or unmix.", "cell": "Number 5 of 6. One cell's values scatter about the glass's.", "atoms_in_the_cell": {"Al": 18, "W": 28, "Zr": 54}, "structure": {"method": "A learned potential's quench, relaxed in r²SCAN by VASP.", "cubic_cell_side_angstrom": 12.573, "positions_angstrom": {"Al": [[5.4, 1.49, 1.51], [3.09, 11.96, 10.14], [11.9, 4.94, 8.81], [10.79, 9.38, 11.68], [8.75, 9.44, 9.81], [0.89, 3.31, 10.32], [6.61, 8.92, 4.79], [11.29, 10.48, 4.62], [8.44, 11.14, 2.4], [7.69, 8.54, 2.32], [11.97, 12.13, 7.73], [2.23, 11.54, 12.52], [3.52, 6.7, 0.16], [10.44, 6.76, 7.01], [12.42, 11.32, 11.8], [10.04, 3.67, 7.08], [12.54, 4.98, 6.11], [5.91, 3.76, 3.01]], "W": [[7.24, 7.07, 9.51], [0.3, 7.33, 7.72], [3.38, 5.27, 2.69], [6.62, 0.54, 6.0], [9.25, 1.99, 11.5], [3.51, 10.34, 7.93], [12.05, 7.51, 4.95], [3.18, 2.81, 2.58], [7.74, 0.57, 0.53], [10.1, 12.04, 0.52], [4.41, 6.88, 9.84], [4.46, 2.31, 6.89], [4.61, 3.99, 0.56], [0.64, 2.08, 2.59], [3.14, 2.09, 9.13], [4.98, 1.73, 4.36], [2.76, 7.82, 7.97], [8.02, 8.65, 7.35], [2.06, 0.11, 7.81], [11.32, 2.8, 4.68], [8.66, 4.06, 3.19], [5.87, 10.65, 6.57], [1.62, 7.08, 2.34], [0.7, 0.56, 9.89], [10.47, 0.14, 3.14], [10.09, 5.23, 4.89], [7.58, 12.26, 10.71], [6.04, 5.55, 11.37]], "Zr": [[4.54, 4.77, 5.46], [2.07, 6.79, 5.18], [10.94, 4.54, 11.76], [7.92, 5.74, 7.06], [10.69, 9.58, 7.38], [9.91, 0.86, 6.08], [1.4, 4.45, 0.6], [11.81, 6.93, 0.43], [10.73, 9.38, 2.0], [10.54, 7.25, 9.72], [2.37, 4.91, 7.91], [0.16, 11.85, 1.99], [6.32, 6.1, 1.43], [2.04, 2.95, 5.14], [5.19, 11.71, 12.21], [1.24, 9.6, 3.48], [5.92, 2.32, 11.08], [1.2, 6.61, 10.45], [8.18, 11.56, 8.0], [3.67, 9.7, 1.49], [7.84, 1.97, 8.53], [0.69, 9.97, 9.4], [5.33, 0.18, 8.66], [8.56, 4.48, 9.9], [8.1, 10.17, 12.47], [1.03, 8.86, 0.2], [10.88, 2.23, 9.45], [7.09, 6.19, 4.28], [8.48, 10.98, 5.11], [3.3, 9.19, 10.98], [3.42, 4.43, 10.72], [12.25, 1.48, 12.3], [7.93, 1.25, 3.36], [10.51, 2.59, 1.71], [8.68, 7.04, 12.04], [9.43, 8.14, 4.75], [5.39, 7.59, 7.06], [4.58, 7.58, 3.11], [3.79, 9.42, 5.08], [5.61, 4.42, 8.56], [2.95, 0.08, 2.62], [5.77, 11.45, 3.32], [7.39, 3.2, 5.62], [12.55, 4.92, 3.25], [7.78, 3.66, 0.56], [2.9, 1.75, 12.16], [5.83, 8.4, 12.19], [0.23, 2.37, 7.39], [3.57, 12.3, 5.63], [9.69, 6.26, 2.23], [1.13, 9.95, 6.43], [10.39, 11.93, 10.14], [0.34, 0.28, 5.01], [5.94, 9.77, 9.43]]}}, "density": {"method": "The volume that VASP's r²SCAN gave after the learned potential's quench.", "known_error": "Against 31 measured amorphous metals it was 3% high on average, and its root-mean-square error in a change was 9%.", "g_per_cm3": 8.82}, "resistivity": {"method": "Calculated by the Kubo–Greenwood formula, in r²SCAN without spin, by our plane-wave PAW DFT code, at 500 eV on a shifted 3×3×3 mesh. The formula's delta function is broadened to a half-width of 0.1 eV at 1/e of its height. The conductivity is averaged over the axes. The structure is VASP's relaxed one, with no thermal motion, so the temperature enters only by the Fermi function. Spin–orbit coupling, localisation beyond the cell, and a real sample's impurities, voids and surfaces are left out.", "known_error": "It narrowly missed our bar on 93 measured amorphous metals with under 40% of Mn, Fe and Co. It was about 10% low on average, and the root-mean-square error of the logarithm was 26% (32% among films), against 53% for one constant. By a split made afterwards, the 71 that are based on transition metals give 21% against 28%, with 83% of clearly different pairs in the right order, where our bar is 85%. All ten that measure over 300 µΩ cm came out at 0.4 to 0.7 of that. Only one of the 93 held nitrogen, and none was a boride or phosphide of an early transition metal.", "cautions": ["Some of these results are doubtful; see the notes after them."], "at_300_k_microohm_cm": 160.0, "at_other_broadenings_microohm_cm": {"0.05 eV": 168.0, "0.2 eV": 156.0, "0.4 eV": 151.0}, "notes_on_the_results": {"cautions": ["In this cell, the program found no broadening at which the conductivity is level at 300 K.", "Among the checked alloys that were calculated at 100 to 200 µΩ cm, one constant did as well as this method (22%), so a small difference from another such alloy may not be real."]}}, "density_of_states": {"method": "Our sums over the same levels, in r²SCAN without spin, by our plane-wave PAW DFT code, each broadened by exp(−x²/s²) with s = 0.15 eV, and counting both spins.", "known_error": "It wasn't checked against measurements. A measured Sommerfeld coefficient is larger than the bare one, by the electrons' coupling to vibrations and spins.", "at_the_fermi_level_per_ev_and_atom": 0.88}, "run_times": ["r²SCAN ground state and Kubo–Greenwood sums in our DFT code (100 atoms): 309 s on 16 vCPUs (AMD EPYC)."]}